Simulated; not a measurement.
{"formula": "Mn5Si3", "space_group": "I4/mcm", "property": "relaxed structure and formation energy", "method": {"name": "r²SCAN", "program": "dft", "known_error": "On magnetic metals in our tests, it missed measured formation enthalpies by 0.08 eV per atom and volumes by 2% on average. Its competing phases and elements may have used any of our builds. Put on one zero, their energies agreed within 0.13 meV per atom in nine of ten, but about one magnetic run in fifty ended in another state."}, "notes": ["A learned potential took the relaxation's first steps, and DFT finished it. No distortion of lower symmetry was looked for, except any that an order of spins or orbitals brings, so the crystal may be unstable against one.", "The hull is built from a list of measured and predicted phases of these elements, in the same method. Most of those were relaxed by a learned potential and then loosely by DFT, which in a few left the potential's cell as it was.", "In our tests the cohesive energies of 22 transition metals missed by 0.4 eV per atom on average, and a compound carries its elements' errors in proportion.", "The states at the Fermi level are averaged over about 0.1 eV.", "A label such as Mn1 counts that element's sites, in the structure's order.", "The formation energy is relative to antiferromagnetic δ-Mn (lower in r²SCAN than its usual form) and diamond Si.", "r²SCAN can give a metal moments that are too large, or that the real one lacks, and can choose the wrong order.", "r²SCAN's large moments on Mn made several metals' volumes over 5% too large in our tests."], "caution": "Some of these results are doubtful; see the notes after them.", "structure": {"cell": {"a": 6.207, "c": 10.675}, "sites": [["Mn", "4c", 0, 0, 0], ["Mn", "16l", 0.1585, 0.6585, 0.1552], ["Si", "4a", 0, 0, 0.25], ["Si", "8h", 0.3633, 0.8633, 0]], "relaxed_in": "r²SCAN", "before_relaxation": {"source": "a calculated one from the Open Quantum Materials Database", "space_group": "I4/mcm", "cell": {"a": 5.974, "c": 10.671}, "sites": [["Mn", "4c", 0, 0, 0], ["Mn", "16l", 0.158, 0.658, 0.1557], ["Si", "4a", 0, 0, 0.25], ["Si", "8h", 0.3598, 0.8598, 0]]}}, "values": {"formation_energy_eV_per_atom": -0.311, "energy_above_hull_meV_per_atom": 68, "cohesive_energy_eV_per_atom": 4.08, "band_gap_eV": 0.0, "states_at_fermi_level_per_eV_per_atom": 0.5, "unenhanced_sommerfeld_coefficient_mJ_per_K2_per_mol_of_atoms": 1.18, "density_g_per_cm3": 5.8, "volume_Å3_per_atom": 12.85, "magnetic_order": "antiferromagnetic", "kind_of_order_is_decided_in_this_method": true, "net_moment_μB_per_formula_unit": 0.0, "dimensions_of_bonding": 3, "is_polar": false, "nearest_neighbours_Å": {"Si–Si": 2.4, "Mn–Si": 2.41}, "neighbours": {"Mn1": "6 Si (4 at 2.41 and 2 at 2.67 Å) and 8 Mn at 2.86 Å", "Mn2": "5 Si (1 at 2.44, 2 at 2.47 and 2 at 2.55 Å) and 6 Mn at 2.58 to 2.86 Å", "Si1": "10 Mn (8 at 2.55 and 2 at 2.67 Å)", "Si2": "1 Si at 2.40 Å and 8 Mn (2 at 2.41, 2 at 2.44 and 4 at 2.47 Å)"}, "lowest_mixture_of_other_formulas": [{"formula": "Mn6Si5", "space_group": "Ibam", "share_of_atoms": 0.611, "formation_energy_eV_per_atom": -0.341, "structure_is_by_analogy": true}, {"formula": "Mn3Si", "space_group": "I4/mmm", "share_of_atoms": 0.389, "formation_energy_eV_per_atom": -0.283, "structure_is_from": "our own calculations"}], "energy_above_that_mixture_meV_per_atom": 8}, "measured": ["Measured on Mn5Si3 (P63/mcm): band gap 0 eV (metallic, no gap).", "Measured on Mn5Si3 (P63/mcm): density 6.02 g/cm³ (X-ray).", "Measured on Mn5Si3 (Mn5Si3 type, P63/mcm): density 6.024 g/cm³.", "Measured on Mn5Si3 (P63/mcm): formation enthalpy -230.1 kJ/mol, or -0.29813 eV/atom.", "Measured on Mn5Si3 (D88, P63/mcm): formation enthalpy -48 kcal/mol, or -0.26 eV/atom (298 K).", "Measured on Mn5Si3 (D88, P63/mcm): formation enthalpy -48 kcal/mol (298 K).", "Measured on Mn5Si3 (P63/mcm): volume 12.38 Å³/atom (diffraction).", "Measured on Mn5Si3 (P63/mcm): volume 12.44 Å³/atom (diffraction)."], "notes_on_the_results": {"notes": ["The crystal lies 68 meV per atom above another structure of this formula, a measured one (COD 9016260) in space group P6_3/mcm. That structure has a formation energy of −0.378 eV per atom and 12.6 Å³ per atom, and is listed with 16 atoms in its primitive cell. On its own mesh of k-points, that structure's gap is zero in r²SCAN.", "Against the structure on which the magnetic orders were first compared, the lowest one's relaxation strains the crystal by up to 2.3%."]}, "run_times": {"relaxation_and_ground_state": ["The learned potential PET-OMat, first guess at the structure, which DFT may not use (16 atoms): 11 s on 4 vCPUs (AMD EPYC).", "r²SCAN single point, 8 runs (16 atoms): from 18 s (200 k-points, light settings) to 73 s (200 k-points, spin-polarised, light settings) on 4 vCPUs (Intel Xeon), summing to 4.5 min.", "r²SCAN single point, 64 runs (spin-polarised): from 6 s (16 atoms, 144 k-points, light settings) to 2.0 min (16 atoms, 200 k-points, light settings) on 16 vCPUs, summing to 23 min.", "r²SCAN relaxation, 3 runs (spin-polarised): from 14 s (16 atoms, 200 k-points, 7 steps) to 21 s (16 atoms, 200 k-points, 6 steps) on 16 vCPUs (AMD EPYC), summing to 50 s.", "r²SCAN single point (16 atoms, 200 k-points, spin-polarised, light settings): 4.8 min on 16 vCPUs (AMD EPYC).", "r²SCAN single point with band energies (32 atoms, 216 k-points, bands at 78 k-points, spin-polarised): 55 s on 16 vCPUs (Intel Xeon).", "Together these used 8.1 vCPU-hours."]}}